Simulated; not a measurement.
{"formula": "SiSe2", "space_group": "Cmc2_1", "property": "band gap", "method": {"name": "HSE06, without phonons or spin–orbit coupling, but for the values that name the coupling", "program": "dft", "known_error": "In our tests on 150 semiconductors to which it gave 1 to 4 eV, HSE06 missed the measured gap by 0.3 eV on average, and was up to about 1 eV too narrow in ionic ones."}, "notes": ["HSE06's band edges were sought on its k-mesh, at points where the ground state's bands lie at or near their edges, and where its own levels pointed to a narrower gap. So a place that symmetry doesn't fix is usually taken from those bands, and is only rough.", "Coordinates of k are in the reciprocal axes of the conventional cell."], "structure": {"cell": {"a": 3.558, "b": 14.283, "c": 6.019}, "sites": [["Si", "4a", 0, 0.0758, 0], ["Se", "4a", 0, 0.0744, 0.3807], ["Se", "4a", 0, 0.3329, 0.3872]], "relaxed_in": "r²SCAN+rVV10", "starting_structure": "a calculated one from the Alexandria database"}, "values": {"band_gap_eV": 1.83, "gap_type": "indirect", "valence_top_at": "Γ", "conduction_bottom_at": "near k = (0, 0, 0.42)", "least_direct_gap_eV": 2.02, "least_direct_gap_at": "Γ", "band_gap_with_spin_orbit_eV": 1.84}, "measured": ["Measured on SiSe2 (phase not stated): band gap 2.4 eV."], "ground_state": {"method": "r²SCAN+rVV10", "program": "dft", "energy_above_hull_meV_per_atom": 50, "band_gap_eV": 1.29, "magnetic_order": "none"}, "notes_on_the_results": {"notes": ["The gap with spin–orbit coupling is HSE06's, plus the 0.01 eV that the coupling adds to the gap in r²SCAN on this structure.", "The remaining notes are on the crystal's structure and ground state.", "The crystal's relaxation began in space group Cm with 6 atoms in the primitive cell, and ended within 0.03 Å of the higher symmetry of space group Cmc2_1.", "The crystal lies 50 meV per atom above another structure of this formula, one built by analogy with a form of SiS₂, in space group P2_1/c.", "Another structure of this formula, a measured one (COD 2107125) in space group Ibam, whose strongest bonds, judged by their lengths, form chains, lies 35 meV per atom below the crystal."]}, "run_times": {"this_property": ["HSE06 single point with band energies (6 atoms, 135 k-points, bands at 7 k-points): 27 s on 16 vCPUs (AMD EPYC).", "r²SCAN single point, 2 runs (6 atoms): 7 s (60 k-points) and 14 s (270 k-points) on 4 vCPUs (AMD EPYC).", "r²SCAN single point with band energies, 3 runs (6 atoms, 60 k-points): from 9 s (bands at 10 k-points) to 15 s (bands at 133 k-points) on 4 vCPUs (AMD EPYC), summing to 37 s.", "r²SCAN+SOC single point with band energies (6 atoms, 60 k-points, with a search for the band edges over many further k-points): 16 s on 16 vCPUs (AMD EPYC).", "Together these used 15 vCPU-minutes.", "Of these, the runs added for a study of the band edges with spin–orbit coupling (methods run: r²SCAN, r²SCAN+SOC) used 8.1 vCPU-minutes.", "A calculation may also rest on runs that weren't added for it."]}}